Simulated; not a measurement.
{"formula": "NpSe2BrCl", "space_group": "P-1", "property": "effective masses", "method": {"name": "r²SCAN+rVV10 without spin–orbit coupling or phonons, as the bare bands' conductivity masses, averaged over each edge's carriers at 300 K", "program": "The DFT code and BoltzTraP2 26.3.1"}, "notes": ["A carrier's mass is the harmonic mean over directions.", "The distance to the next band is the least at one k-point, among the states within 0.1 eV of the edge.", "The moments are held in their order, which a real crystal may have lost at 300 K. Another order, even of nearly the same energy, can halve or double a heavy mass.", "In reality an actinide's 5f bands are much changed by spin–orbit coupling and by correlation, which are left out, so the figures for any edge that is made of them are only a rough guide.", "The remaining notes are on the crystal's structure and ground state.", "A partly filled 5f shell has several states in r²SCAN, and a calculation can end in one that is up to 0.1 eV per atom above the lowest, with another gap and another ranking of the magnetic orders.", "The ground state's moments on neptunium are the spins alone, without the orbital moments that spin–orbit coupling brings. The real moments on neptunium, and their order, may be quite different, or they may vanish.", "r²SCAN puts the filled 5f levels of neptunium too high and the empty ones too low, so the real gap may be much wider than r²SCAN's, as it was by 1.5 to 2 eV in our tests of three dioxides.", "r²SCAN+rVV10 can choose the wrong magnetic order, or give one to a crystal that really has none."], "caution": "Some of these results are doubtful; see the notes after them.", "structure": {"cell": {"a": 6.892, "b": 7.5, "c": 7.211, "alpha": 66, "beta": 70.07, "gamma": 63.32}, "sites": [["Np", "2i", 0.1415, 0.2034, 0.5005], ["Se", "2i", 0.0648, 0.599, 0.1692], ["Se", "2i", 0.26, 0.4548, 0.6336], ["Br", "2i", 0.4168, 0.8343, 0.7625], ["Cl", "2i", 0.1674, 0.9825, 0.2665]], "relaxed_in": "r²SCAN+rVV10", "starting_structure": "a calculated one from the Open Quantum Materials Database"}, "values": {"electron_mass_mₑ": 8.7, "electron_masses_by_direction_mₑ": {"at 11° from [01−1]": 5.5, "at 9° from [1−1−1]": 8.3, "at 7° from a": 24}, "electron_mass_within_layers_mₑ": 11, "electron_density_of_states_mass_mₑ": 6.7, "effective_density_of_conduction_states_at_300_K_per_cm3": 4.3e+20, "distance_to_the_next_conduction_band_of_its_spin_eV": 0.01, "hole_mass_mₑ": 25, "hole_masses_by_direction_mₑ": {"at 14° from [01−1]": 19, "at 13° from [101]": 22, "at 22° from [1−1−1]": 50}, "hole_mass_within_layers_mₑ": 24, "hole_density_of_states_mass_mₑ": 13, "effective_density_of_valence_states_at_300_K_per_cm3": 1.2e+21, "distance_to_the_next_valence_band_of_its_spin_eV": 0.03}, "ground_state": {"method": "r²SCAN+rVV10", "program": "dft", "energy_above_hull_meV_per_atom": 64, "magnetic_order": "antiferromagnetic"}, "notes_on_the_results": {"notes": ["The gap of these bands, 0.84 eV, is well under HSE06's, 1.61, so their edges may be other states than the real ones, or have other shapes.", "The magnetic cell is twice as large as the crystal's primitive cell. That folds the bands, so the next band can be the same one, brought from another wavevector."], "on_the_method": {"known_error": "We have no test on magnets or on bands as narrow as its electrons' and holes', whose masses depend strongly on the functional, and whose real carriers often hop as small polarons."}}, "run_times": {"this_property": ["r²SCAN+rVV10 single point with band energies, 5 runs (20 atoms, 72 k-points, spin-polarised): from 12 min (bands at 1 k-point) to 22 min (bands at 300 k-points) on 16 vCPUs (Intel Xeon), summing to 89 min.", "BoltzTraP2, band interpolation and Boltzmann transport (20 atoms, 20 bands, 306 irreducible k-points): 5 s on 4 vCPUs (AMD EPYC).", "Together these used 24 vCPU-hours."]}}